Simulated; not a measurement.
{"formula": "YAuGe", "space_group": "P6_3mc", "property": "relaxed structure and ground state", "method": {"name": "vdW-DF2", "program": "VASP 6.6.1", "in_general": "The crystal is relaxed with density functional theory in VASP, a plane-wave PAW code, using vdW-DF2, a nonlocal van der Waals functional, with spin. DFT starts from a learned potential's guess (PET-MAD or PET-OMat) where that lies near the starting structure, and from the starting structure too where the guess goes far. A few collinear magnetic orders are tried wherever a moment survives, and the relaxation keeps the starting symmetry unless such an order lowers it. All this is at 0 K, for perfectly ordered crystals, without zero-point energy, spin–orbit coupling or a Hubbard U. VASP gives the energies, forces and stresses, and our own optimiser moves the atoms and the cell, with the stress corrected for the finite cutoff."}, "structure": {"cell": {"a": 4.599, "c": 7.627}, "sites": [["Y", "2a", 0, 0, 0], ["Au", "2b", "1/3", "2/3", 0.2074], ["Ge", "2b", "1/3", "2/3", 0.7971]], "relaxed_in": "vdW-DF2", "starting_structure": "a measured one from the Crystallography Open Database", "before_relaxation": {"space_group": "P6_3mc", "cell": {"a": 4.41, "c": 7.309}, "sites": [["Y", "2a", 0, 0, 0], ["Au", "2b", "1/3", "2/3", 0.2159], ["Ge", "2b", "1/3", "2/3", 0.7909]]}}, "values": {"volume_Å3_per_atom": 23.29, "density_g_per_cm3": 8.52, "formation_energy_eV_per_atom": -0.746, "band_gap_eV": 0.0, "magnetic_order": "none"}, "measured": ["Measured at an unlisted temperature: a = 4.410 Å and c = 7.309 Å (Schnelle et al., Journal of Physics Condensed Matter, 1997; COD 1510171). The relaxed volume is 13.5% larger. In the measured cell, the relaxed fractional coordinates put every atom within 0.06 Å of its measured place."], "notes_on_the_results": {"notes": ["Relaxed YAuGe: space group P6_3mc, 6 atoms in the primitive cell, 23.29 Å³ per atom, 8.52 g/cm³", "Neighbours: Y has 6 Ge (3 at 3.07 and 3 at 3.49 Å), 6 Au (3 at 3.09 and 3 at 3.47 Å) and 2 Y at 3.81 Å. Au has 4 Ge (3 at 2.74 and 1 at 3.13 Å) and 6 Y (3 at 3.09 and 3 at 3.47 Å). Ge has 4 Au (3 at 2.74 and 1 at 3.13 Å) and 6 Y (3 at 3.07 and 3 at 3.49 Å).", "Formation energy: −0.746 eV per atom, from hcp Y (space group P6_3/mmc), fcc Au (space group Fm-3m) and Ge (space group Fd-3m).", "Magnetism: no moments. No lower state came from starting with parallel spins.", "Band gap (vdW-DF2): none, as the valence and conduction bands overlap, by at least 0.26 eV. The density of states at the Fermi level, averaged over about 0.1 eV, is 0.13 per eV per atom."]}, "run_times": {"this_calculation": ["VASP, vdW-DF2 single point, 4 runs (6 atoms): from 46 s (245 k-points, light settings) to 94 s (486 k-points) on 16 vCPUs, summing to 4.7 min.", "The learned potential PET-OMat, finite-difference Hessian to precondition DFT's relaxation (6 atoms): 8 s on 4 vCPUs (Intel Xeon).", "VASP, vdW-DF2 relaxation (6 atoms, 196 k-points, 5 steps): 6.4 min on 16 vCPUs (AMD EPYC).", "VASP, vdW-DF2 single point with band energies (6 atoms, 405 k-points, bands at 344 k-points): 4.3 min on 16 vCPUs (AMD EPYC).", "Together these used 4.1 vCPU-hours."]}}